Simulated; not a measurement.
{"reaction": "Ge(CF3)Cl3 → Ge(CF3)Cl2 + Cl", "what": "Loss of Cl from trichloro(trifluoromethyl)germane as a radical, in the gas", "ligands": {"CF3": "trifluoromethyl"}, "about": "Each species is calculated as one uncharged molecule in vacuum, in its lowest form found, whatever its form in a real solid, liquid or vapour. Molecules are chosen to fill series, and some have never been made.", "series": ["Loss of Cl from M(CF3)Cl3 as a radical, in the gas", "Loss of X from Ge(CF3)X3 as a radical, in the gas", "Loss of Cl from GeCl3Z as a radical, in the gas"], "method": {"program": "The DFT code, in Gaussian basis sets, with all electrons and scalar relativity (X2C).", "structures": "Shapes, conformers and spins were searched with the learned potential OrbMol-v2. The lowest few of each spin were then relaxed in PBE0-D3(BJ), which also gave the harmonic vibrations. That used x2c-TZVPPall on C and H, and the energies' basis on other atoms.", "energies": "Single points on those structures, each with a search for lower electronic states, in x2c-TZVPPall (quadruple zeta from K on) with added diffuse functions, and with no counterpoise correction. Open shells are unrestricted, and so is a singlet where that lowers it. Each species has the spin that is lowest in ωB97M-V, which is the main method. ωB97M(2) is a double hybrid.", "CCSD(T)": "On restricted Hartree–Fock orbitals, in x2c-TZVPPall, plus MP2's change on going to x2c-QZVPPall with added diffuse functions. Hf to Hg instead have cc-pwCVTZ-PP and cc-pwCVQZ-PP, with core potentials. The valence is correlated, with any shells just under it, and the rest is frozen. It isn't extrapolated to a complete basis.", "thermal_terms": "An ideal gas at 1 bar, of rigid rotors with PBE0-D3(BJ)'s unscaled harmonic vibrations. The entropy of modes under about 100 cm⁻¹ is damped by Grimme's formula. Only one conformer counts, so entropies and free energies of floppy molecules are rough. All the methods share these terms, and the spin–orbit shift.", "charges_and_bond_orders": "Intrinsic charges and spin populations come from the DFT code's own form of intrinsic atomic orbitals, and bond orders are Wiberg–Mayer indices in similar orbitals.", "spin_orbit_coupling": "Only degenerate radicals' first-order lowering is counted, from their PBE0 orbitals, or for a free atom from the DFT code's built-in PBE atom."}, "check_against_measurements": "On 36 measured main-group bond enthalpies (nearly all to H, halogens or alkyls, and none of them to Ga or In), ωB97M-V is off by a mean of 10 kJ/mol (3.1%), and passes the marks that were set beforehand. Its changes between like molecules are 18% off, and 40 of the 40 clear ones have the right sign. The other methods' mean errors are PBE0-D3(BJ) 4.7% on 39, r²SCAN-D4 5.4% on 39, ωB97M(2) 3.3%, CCSD(T) 3.3% on 38. Cases that the two ωB97M functionals were probably fitted to don't count for those.", "check_of_the_search": "Of 139 random reactions that were searched again, with 2.5 times the effort and other random starts, 0 of 263 species and 2 of 32 saddles came out over 4 kJ/mol lower. The largest fall in a barrier was 41 kJ/mol (13%). The reaction enthalpies moved by a mean of 0.1 kJ/mol (0.04%). That leaves out 1 whose repeat hadn't ended.", "products_less_reactants": {"enthalpy_at_298_K_kJ_per_mol": {"ωB97M-V": 379.0, "PBE0-D3(BJ)": 374.3, "r²SCAN-D4": 371.3, "ωB97M(2)": 385.8, "CCSD(T)": 382.4}, "agreement": "The 5 values agree on its sign. They span 15 kJ/mol, or 4% of ωB97M-V's.", "its_parts_kJ_per_mol": {"ωB97M-V electronic energy": 385.7, "spin–orbit shift": -3.7, "PBE0-D3(BJ) zero-point energy": -5.5, "heating to 298 K": 2.4}, "PBE0-D3(BJ)_entropy_at_298_K_J_per_mol_K": 151, "ωB97M-V_Gibbs_energy_at_1_bar_kJ_per_mol": {"298 K": 334, "500 K": 303, "700 K": 272}, "D3(BJ)_dispersion's_part_of_PBE0's_value_kJ_per_mol": 7.2}, "the_broken_bond_in_PBE0-D3(BJ)": {"ligand": "Cl", "distances_Å": {"Ge–Cl": 2.115}, "bond_order": 0.91, "relaxed_force_constant_N_per_m": 275, "ligand's_intrinsic_charge_e": -0.26, "ligand's_Bader_charge_e": -0.51, "electronic_energy_to_part_the_unrelaxed_fragments_kJ_per_mol": 384, "their_relaxation_afterwards_kJ_per_mol": {"the rest": -4, "the ligand": 0}}, "ceilings_on_the_rate": {"method": "A rough ceiling, as no path was searched: the equilibrium constant, times the rate at which the two products would rejoin if every collision of hard spheres 5 Å across did so, and at most kT/h. A barrier to rejoining, a change of spin or the need to line up makes the real rate lower, perhaps by powers of ten. It's the forward rate alone, in the high-pressure limit, so a small molecule at a reactor's pressure can be far slower, and a surface far faster. The rates aren't checked against measurements, and an error of 10 kJ/mol changes one 8-fold at 300 °C. The methods share their entropies, whose error can be tenfold too, and isn't in the spread.", "200 °C": {"log10_of_the_rate_per_s": {"ωB97M-V": -24.1, "PBE0-D3(BJ)": -23.6, "r²SCAN-D4": -23.2, "ωB97M(2)": -24.8, "CCSD(T)": -24.5}, "spread_across_methods_in_powers_of_ten": 1.6, "in_ωB97M-V": {"set_by": "the products' parting", "ΔH_kJ_per_mol": 379, "log10_of_the_prefactor_of_exp(−ΔH/RT)_per_s": 17.8}}, "300 °C": {"log10_of_the_rate_per_s": {"ωB97M-V": -16.8, "PBE0-D3(BJ)": -16.4, "r²SCAN-D4": -16.1, "ωB97M(2)": -17.4, "CCSD(T)": -17.1}, "spread_across_methods_in_powers_of_ten": 1.3, "in_ωB97M-V": {"set_by": "the products' parting", "ΔH_kJ_per_mol": 379, "log10_of_the_prefactor_of_exp(−ΔH/RT)_per_s": 17.7}}, "400 °C": {"log10_of_the_rate_per_s": {"ωB97M-V": -11.7, "PBE0-D3(BJ)": -11.3, "r²SCAN-D4": -11.1, "ωB97M(2)": -12.2, "CCSD(T)": -12.0}, "spread_across_methods_in_powers_of_ten": 1.1, "in_ωB97M-V": {"set_by": "the products' parting", "ΔH_kJ_per_mol": 379, "log10_of_the_prefactor_of_exp(−ΔH/RT)_per_s": 17.7}}}, "species": [{"species": "Ge(CF3)Cl3", "name": "trichloro(trifluoromethyl)germane", "formula": "CCl3F3Ge", "spin": "singlet", "starts_relaxed": {"by the learned potential": 16, "by DFT, until clearly higher": 4}, "in_PBE0-D3(BJ)": {"bonds_to_the_centre": [{"ligand": "CF3", "count": 1, "distances_Å": {"Ge–C": 2.008}, "bond_order": 0.74, "relaxed_force_constant_N_per_m": 229, "ligand's_intrinsic_charge_e": -0.19}, {"ligand": "Cl", "count": 3, "distances_Å": {"Ge–Cl": 2.115}, "bond_order": 0.91, "relaxed_force_constant_N_per_m": 275, "ligand's_intrinsic_charge_e": -0.26}], "angles_degrees": {"C–Ge–Cl": [109], "Cl–Ge–Cl": [110]}, "centre's_charge_e": {"intrinsic": 0.97, "Bader": 1.87}, "dipole_moment_D": 0.28, "highest_filled_level_eV": -9.61, "orbital_gap_eV": 7.56, "zero_point_energy_kJ_per_mol": 48.5, "entropy_at_298_K_J_per_mol_K": 413, "strongest_harmonic_infrared_bands_[cm⁻¹,km/mol]": [[297, 12], [420, 42], [456, 165], [1173, 295], [1182, 375]], "atoms_Å": "Ge 0.000 0.000 0.000; F -2.165 -0.227 1.718; C -1.175 0.636 1.499; F -0.473 0.762 2.625; F -1.710 1.821 1.206; Cl 1.542 1.413 -0.310; Cl 0.830 -1.873 0.526; Cl -1.169 -0.192 -1.752"}}, {"species": "Ge(CF3)Cl2", "name": "dichloro(trifluoromethyl)germanium", "formula": "CCl2F3Ge", "spin": "doublet", "⟨S²⟩_in_ωB97M-V": 0.754, "starts_relaxed": {"by the learned potential": 24, "by DFT, until clearly higher": 5}, "in_PBE0-D3(BJ)": {"bonds_to_the_centre": [{"ligand": "CF3", "count": 1, "distances_Å": {"Ge–C": 2.057}, "bond_order": 0.76, "relaxed_force_constant_N_per_m": 169, "ligand's_intrinsic_charge_e": -0.17}, {"ligand": "Cl", "count": 2, "distances_Å": {"Ge–Cl": 2.144}, "bond_order": 0.98, "relaxed_force_constant_N_per_m": 240, "ligand's_intrinsic_charge_e": -0.27}], "angles_degrees": {"C–Ge–Cl": [106], "Cl–Ge–Cl": [109]}, "centre's_charge_e": {"intrinsic": 0.7, "Bader": 1.36}, "centre's_intrinsic_spin_population": 0.63, "dipole_moment_D": 1.3, "highest_filled_level_eV": -7.58, "orbital_gap_eV": 3.03, "zero_point_energy_kJ_per_mol": 43.1, "entropy_at_298_K_J_per_mol_K": 398, "strongest_harmonic_infrared_bands_[cm⁻¹,km/mol]": [[408, 49], [426, 92], [737, 16], [1113, 408], [1181, 416]], "atoms_Å": "Ge 0.000 0.000 0.000; F -0.433 -1.355 -2.424; C -0.396 -1.672 -1.130; F 0.558 -2.585 -0.950; F -1.564 -2.216 -0.798; Cl -1.648 1.331 -0.336; Cl -0.049 -0.655 2.042"}}, {"species": "Cl", "name": "chlorine atom", "formula": "Cl", "smiles": "[Cl]", "spin": "doublet", "⟨S²⟩_in_ωB97M-V": 0.752}], "run_times": ["search over shapes, conformers and spins, with the learned potential OrbMol-v2, 2 runs (7 to 8 atoms): 20 to 34 s each on 4 vCPUs (AMD EPYC).", "PBE0-D3(BJ) relaxations and vibrations, in the DFT code, 3 runs (1 to 8 atoms): 5 to 847 s each on 4 vCPUs (AMD EPYC, Intel Xeon).", "single points in four functionals, with PBE0's charges and bond orders, in the DFT code, 3 runs (1 to 8 atoms): 7 to 97 s each on 4 vCPUs (AMD EPYC, Intel Xeon).", "CCSD(T) in a triple-zeta basis, and MP2 in a quadruple-zeta one, in the DFT code, 2 runs (7 to 8 atoms): 107 to 314 s each on 16 vCPUs (AMD EPYC).", "CCSD(T) in a triple-zeta basis, and MP2 in a quadruple-zeta one, in the DFT code (1 atoms): 4 s on 4 vCPUs (AMD EPYC).", "PBE0-D3(BJ) single points of the two unrelaxed fragments, in the DFT code (7 atoms): 7 s on 4 vCPUs (AMD EPYC)."]}